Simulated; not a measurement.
{"formula": "SrAu2ZnGe", "space_group": "Imm2", "property": "electric field gradients and quadrupole couplings", "method": {"name": "r²SCAN", "program": "dft", "known_error": "These runs use's own PAW data, which differ from the ground state's."}, "notes": ["The gradients are for atoms at rest. Vzz is the tensor's principal value of largest size. A coupling is the size of eQVzz/h, for the isotope's tabulated quadrupole moment Q (Stone, IAEA, INDC(NDS)-0833, 2021). A site's number counts its element's sites in the structure's order.", "Spin–orbit coupling is left out, which can move the gradients at and beside Au. In our tests it moved some heavy elements' by next to nothing, and Bi's in Bi₂Se₃ by over half."], "caution": "Some of these results are doubtful; see the notes after them.", "structure": {"cell": {"a": 4.444, "b": 4.506, "c": 10.737}, "sites": [["Sr", "2a", 0, 0, 0], ["Au", "2a", 0, 0, 0.3932], ["Au", "2b", 0, 0.5, 0.7338], ["Zn", "2b", 0, 0.5, 0.2546], ["Ge", "2a", 0, 0, 0.629]], "relaxed_in": "r²SCAN", "starting_structure": "a calculated one from the Alexandria database"}, "values": {"sites": {"Sr": {"Vzz_1e21_V_per_m2": -2.15, "asymmetry": 0.28, "isotope": "87Sr", "quadrupole_coupling_size_MHz": 15.9, "highest_NQR_line_MHz": 2.63}, "Au1": {"Vzz_1e21_V_per_m2": -13.6, "asymmetry": 0.58, "Vzz_axis": "along c (towards a neighbouring Ge)", "isotope": "197Au", "quadrupole_coupling_size_MHz": 179, "highest_NQR_line_MHz": 94.6}, "Au2": {"Vzz_1e21_V_per_m2": -18.2, "asymmetry": 0.49, "Vzz_axis": "along b", "isotope": "197Au", "quadrupole_coupling_size_MHz": 241, "highest_NQR_line_MHz": 125}, "Zn": {"Vzz_1e21_V_per_m2": 1.32, "asymmetry": 0.5, "isotope": "67Zn", "quadrupole_coupling_size_MHz": 3.9, "highest_NQR_line_MHz": 1.12}, "Ge": {"Vzz_1e21_V_per_m2": 4.74, "asymmetry": 0.33, "isotope": "73Ge", "quadrupole_coupling_size_MHz": 22.5, "highest_NQR_line_MHz": 3.71}}}, "ground_state": {"method": "r²SCAN", "program": "dft", "energy_above_hull_meV_per_atom": 46, "magnetic_order": "none"}, "notes_on_the_results": {"notes": ["By Löwdin's projections in the DFT code, Au1's d orbitals hold 9.70 electrons, and dxy + dx²−y² − (dxz + dyz)/2 − dz² is +0.04, with z along the axis of Vzz; Au2's d orbitals hold 9.68 electrons, and dxy + dx²−y² − (dxz + dyz)/2 − dz² is +0.07, with z along the axis of Vzz. These counts move charge from anions to cations, so they compare only between sites with like neighbours, and to about 0.03 electron. A positive imbalance makes Vzz more positive, but uneven p orbitals, which aren't counted, often outweigh it.", "The gradient at Au1 and Au2 is less sure than the known error says. Those of linear gold(I) were 11 to 38% too small, and those of square-planar gold(III) up to 1.9 mm/s off, most of all where the measured one is near zero.", "At Sr, Zn and Ge, a coarser mesh of k-points may change the gradient by up to a quarter, or by 0.04 × 10²¹ V/m² where it is small."]}, "run_times": {"this_property": ["r²SCAN single point with electric field gradients (5 atoms, 3,840 k-points): 93 s on 4 vCPUs (Intel Xeon).", "r²SCAN single point with electric field gradients on a coarser k-mesh as a check (5 atoms, 1,728 k-points): 32 s on 4 vCPUs (Intel Xeon).", "r²SCAN single point (5 atoms, 864 k-points): 38 s on 4 vCPUs (AMD EPYC).", "Together these used 11 vCPU-minutes."]}}